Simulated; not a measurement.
{"formula": "FeICl5", "space_group": "C2/c", "property": "magnetic ground state among collinear orders", "method": {"name": "r²SCAN+U+rVV10 (U = 2.5 eV on Fe)", "program": "dft", "known_error": "On oxides and halides with a U in our tests, it told rightly whether a magnet has a net moment or is an antiferromagnet in 158 of 184, missed measured ordered moments by 0.3 μB on average, and gave an order to 10 of 11 that really have none. Its competing phases and elements may have used any of our builds. Put on one zero, their energies agreed within 0.13 meV per atom in nine of ten, but about one magnetic run in fifty ended in another state."}, "notes": ["The moments are spins alone, and a site's is that within a sphere whose radius is about 0.4 of its atom's shortest bond.", "A label such as Cl2 counts that element's sites, in the structure's order.", "The values with spin–orbit coupling rest on a further run, with no atom moved and the spins started along c. All the others leave it out.", "In our tests on five chlorides and bromides, the gap in r²SCAN with a U was up to 1.5 eV too narrow."], "caution": "Some of these results are doubtful; see the notes after them.", "structure": {"cell": {"a": 7.944, "b": 12.245, "c": 8.651, "beta": 90.79}, "sites": [["Fe", "4e", 0, 0.2722, 0.25], ["I", "4a", 0, 0, 0], ["Cl", "4e", 0, 0.887, 0.25], ["Cl", "8f", -0.0828, 0.3666, 0.0517], ["Cl", "8f", 0.2097, 0.1597, 0.1785]], "relaxed_in": "r²SCAN+U+rVV10 (U = 2.5 eV on Fe)", "starting_structure": "a calculated one from the Alexandria database"}, "values": {"magnetic_order": "ferromagnetic", "kind_of_order_is_decided_in_this_method": false, "net_moment_μB_per_formula_unit": 4.0, "magnetisation_T": 0.22, "site_moments_μB": {"Fe": 3.85, "I": -0.31, "Cl2": 0.17, "Cl3": -0.04}, "with_spin_orbit": {"sizes_of_spin_moments_μB": {"Fe": 3.85, "I": 0.3, "Cl": {"from": 0.01, "to": 0.17}}, "net_spin_moment_μB_per_formula_unit": 4.03}, "without_it_on_the_same_k_points": {"sizes_of_spin_moments_μB": {"Fe": 3.85, "I": 0.31, "Cl": {"from": 0.01, "to": 0.17}}, "net_spin_moment_μB_per_formula_unit": 4.0}, "list_of_orders": [{"order": "parallel spins", "energy_meV_per_magnetic_atom": 0}, {"order": "spins opposed in half of the Fe–Fe pairs at 5.86 Å, half at 5.94 Å and all at 7.06 Å", "energy_meV_per_magnetic_atom": 0.3}, {"order": "spins opposed in all of the Fe–Fe pairs at 5.86 Å, all at 5.94 Å and none at 7.06 Å", "energy_meV_per_magnetic_atom": 2.4}, {"order": "spins opposed in none of the Fe–Fe pairs at 5.86 Å, all at 5.94 Å and half at 7.06 Å", "energy_meV_per_magnetic_atom": 73}]}, "ground_state": {"method": "r²SCAN+U+rVV10", "program": "dft", "energy_above_hull_meV_per_atom": 154}, "notes_on_the_results": {"notes": ["By their coarse meshes of k-points, the list's energies can be several meV off.", "The crystal's relaxation moved far from the starting structure.", "The magnetic order is undecided, since the lowest states are too close to rank with confidence. One of them has opposed spins and no net moment, and the values are for another.", "This is the lowest state found from 16 collinear starts. The list's distances and energies, per Fe, are from rougher runs with fewer k-points, on the structure relaxed from parallel spins. With the full k-points, and relaxed only where that promised a gain, the best other state lies 0.3 meV per Fe higher. The gap depends on the order: in r²SCAN+U+rVV10 and on the same k-points, another state, with opposed spins and no net moment, has a gap that is 0.12 eV wider. The list leaves out further states, from +76 up.", "The electrons with a U may settle in several states, and this is the lowest that a search found in this cell."]}}